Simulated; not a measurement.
{"formula": "KCaF3", "space_group": "Pnma", "property": "electric field gradients and quadrupole couplings", "method": {"name": "r²SCAN", "program": "dft", "known_error": "In our tests on 74 crystals, 83 quadrupole couplings of various elements lay typically 10% from the measured ones, and within 25% four times in five, though small ones can be far off."}, "notes": ["The gradients are for atoms at rest. Vzz is the tensor's principal value of largest size. A coupling is the size of eQVzz/h, for the isotope's tabulated quadrupole moment Q (Stone, IAEA, INDC(NDS)-0833, 2021). A site's number counts its element's sites in the structure's order.", "The remaining notes are on the crystal's structure and ground state.", "The gap of a halide in r²SCAN is typically 25 to 35% too narrow, by our tests."], "caution": "Some of these results are doubtful; see the notes after them.", "structure": {"cell": {"a": 6.227, "b": 8.693, "c": 6.114}, "sites": [["K", "4c", 0.0423, 0.25, 0.489], ["Ca", "4a", 0, 0, 0], ["F", "4c", 0.4718, 0.25, 0.5835], ["F", "8d", 0.2098, 0.5445, 0.7083]], "relaxed_in": "r²SCAN", "starting_structure": "a calculated one from the Materials Project"}, "values": {"sites": {"K": {"Vzz_1e21_V_per_m2": -1.2, "asymmetry": 0.15, "Vzz_axis": "at 52° to its shortest bond (to F)", "isotope": "39K", "quadrupole_coupling_size_MHz": 1.75, "highest_NQR_line_MHz": 0.876}, "Ca": {"Vzz_1e21_V_per_m2": 0.4, "asymmetry": 0.58, "isotope": "43Ca", "quadrupole_coupling_size_MHz": 0.393, "highest_NQR_line_MHz": 0.081}, "F1": {"Vzz_1e21_V_per_m2": 0.81, "asymmetry": 0.03}, "F2": {"Vzz_1e21_V_per_m2": 0.75, "asymmetry": 0.83}}}, "ground_state": {"method": "r²SCAN", "program": "dft", "energy_above_hull_meV_per_atom": 1, "magnetic_order": "none"}, "notes_on_the_results": {"notes": ["Among the atoms of K, Vzz lies along 2 different directions.", "Where the asymmetry is near 1, Vzz's sign and axis say little.", "The remaining notes are on the crystal's structure and ground state.", "The crystal's relaxation began in space group P2_1/m with 20 atoms in the primitive cell, and ended within 0.03 Å of the higher symmetry of space group Pnma.", "Learned potentials relaxed some other structures of this formula and put them higher, and DFT didn't calculate them, so one may still be lower."]}, "run_times": {"this_property": ["r²SCAN single point with electric field gradients (20 atoms, 108 k-points): 8 s on 16 vCPUs (AMD EPYC)."]}}